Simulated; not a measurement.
{"formula": "Rh2MnSn", "space_group": "Fm-3m", "property": "vacancy", "of": {"defect": "Mn vacancy", "charge": 0}, "method": {"name": "r²SCAN supercell, relaxed in a fixed cell", "program": "dft", "known_error": "In 25 pure metals the vacancy's energy was 0.3 eV from the measured one on average and up to 1.1 eV off; no alloy or metallic compound was checked, and of magnetic compounds only two oxides, whose O vacancies were 0.3 and 0.9 eV too high."}, "notes": ["It is in a ferromagnetic supercell of 64 atoms that repeats every 10.8 Å.", "In the compound the chemical potential of Mn is at most its element's, and wherever it is lower, the vacancy costs less by as much.", "The values leave out spin–orbit coupling.", "The remaining notes are on the crystal's structure and ground state.", "r²SCAN can give a metal moments that are too large, or that the real one lacks, and can choose the wrong order."], "structure": {"cell": {"a": 6.253}, "sites": [["Rh", "8c", 0.25, 0.25, 0.25], ["Mn", "4a", 0, 0, 0], ["Sn", "4b", 0.5, 0.5, 0.5]], "relaxed_in": "r²SCAN", "starting_structure": "a measured one from the Crystallography Open Database"}, "values": {"formation_energy_with_its_atom_put_in_its_element_eV": 1.53, "the_same_with_no_atom_moved_eV": 1.64, "element_as": "antiferromagnetic δ-Mn (space group Im-3m, lower in r²SCAN than its usual form)", "change_of_net_moment_muB": -6.7}, "ground_state": {"method": "r²SCAN", "program": "dft", "energy_above_hull_meV_per_atom": 0, "magnetic_order": "ferromagnetic"}, "notes_on_the_results": {"notes": ["Relaxing moves the nearest atoms: 8 Rh by 0.03 Å outwards; 6 Sn by 0.06 Å inwards.", "A learned potential (PET-OMat) gave DFT its first guess, and found no other low minimum by pushing the atoms around this vacancy."]}, "run_times": {"this_property": ["The learned potential PET-OMat, relaxations of a supercell with a vacancy (63 atoms, 1 defect position): 24 s on 16 vCPUs (Intel Xeon).", "r²SCAN relaxation in a fixed cell, 2 runs (3×3×3 k-mesh, spin-polarised, 3 steps): 36 s (63 atoms) and 37 s (64 atoms) on 16 vCPUs (Intel Xeon).", "r²SCAN single point, 3 runs (spin-polarised): from 10 s (4 atoms, 432 k-points) to 83 s (63 atoms, 3×3×3 k-mesh) on 4 vCPUs (Intel Xeon), summing to 1.8 min.", "r²SCAN single point (63 atoms, 6×6×6 k-mesh, spin-polarised): 2.3 min on 16 vCPUs (Intel Xeon).", "Together these used 70 vCPU-minutes.", "Its runs, timed or not, include those on the perfect crystal, but not any shared ones behind its element's energy."]}}